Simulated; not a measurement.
{"formula": "La3CoWO6S3", "space_group": "P6_3/m", "property": "point defect", "of": {"defect": "S vacancy"}, "method": {"name": "HSE06 supercell at one k-point, with the atoms held where r²SCAN left them after a search in PBEsol, and corrected for its size", "program": "VASP 6.6.1, with our DFT code for the band gap and the permittivities, our DFT code for the step to the valence-band top, and pydefect 0.10.1 for the correction", "known_error": "Seven anion vacancies' levels were 0.5 eV from measured ones on average. Any check of this hybrid's levels against measurement, here or in the notes, used r²SCAN's step from the supercell's highest filled level to the valence-band top. None was repeated with the hybrid's own step, which is used here. That step is calculated in our DFT code, and is taken to be the same in VASP."}, "notes": ["Charges from +2 to 0 were calculated, in a supercell of 84 atoms whose images lie 10.9 Å apart. There, at one mean-value k-point, away from Γ, VASP relaxed seven defect structures with PBEsol, and then, with r²SCAN, the best at each charge that the defect held. A relaxation stops, often at its first step in the second functional, once it is predicted to gain under 4 meV more in the first or 8 meV in the second, and that gain is counted. One that runs out of steps may have up to 50 meV left. The size correction (after Kumagai and Oba) uses a static permittivity of 22 to 25 by axis.", "The remaining notes are on the crystal's structure and ground state.", "The gap in r²SCAN is typically 20 to 30% too narrow, by our tests."], "caution": "Some of these results are doubtful; see the notes after them.", "structure": {"cell": {"a": 9.385, "c": 5.539}, "sites": [["La", "6h", 0.4055, 0.09, 0.25], ["Co", "2b", 0, 0, 0], ["W", "2c", "1/3", "2/3", 0.25], ["O", "12i", 0.1626, 0.5265, 0.0259], ["S", "6h", 0.0441, 0.8318, 0.25]], "relaxed_in": "r²SCAN", "starting_structure": "a calculated one from the Alexandria database"}, "values": {"host_band_gap_eV": 1.98, "stable_charges": [2, 1, 0], "further_charges_may_be_stable": true, "transition_levels": [{"charges": "+2/+1", "above_valence_band_eV": 0.03, "below_conduction_band_eV": 1.95}, {"charges": "+1/0", "above_valence_band_eV": 0.71, "below_conduction_band_eV": 1.26}]}, "ground_state": {"method": "r²SCAN", "program": "our DFT code", "energy_above_hull_meV_per_atom": 0, "magnetic_order": "none"}, "notes_on_the_results": {"notes": ["VASP then ran HSE06 on three of the defect's structures and on the perfect cell, with the atoms held. Those are the states that were stable in r²SCAN or might become so, and the hybrid hasn't tested any other charge. The valence-band top is the perfect cell's highest level, moved by HSE06's own step from its k-point to the true top, and the gap of 2.0 eV is HSE06's by our DFT code. These values leave out spin–orbit coupling, which hardly changes the ground state's gap. The step from the perfect cell's highest filled level to the valence-band top is 0.11 eV, by two HSE06 runs in our DFT code on r²SCAN's structures: the perfect supercell at its one k-point, and the crystal's own cell on a k-mesh. Having only one k-point shifts that level, usually downwards through the exact exchange, and counting the step from it cancels that error.", "As the Fermi level rises through the gap, the defect's charge goes from +2 to +1, then 0. (+2/+1) lies 0.03 eV above the valence-band top and 1.95 eV below the conduction-band bottom. (+1/0) lies 0.71 eV above the valence-band top and 1.26 eV below the conduction-band bottom. No negative state was found to be stable in the gap.", "Counting from the valence-band top, the study from r²SCAN's energies, in the same gap, has (+2/+1) at 0.34 eV; (+1/0) at 1.08 eV.", "At a charge of +2, its 2 nearest Co (at first 2.29 Å away) move about 0.15 Å outwards. At a charge of +1, with three unpaired electrons and 87% of the atoms' spin on two Co, its 2 nearest Co (at first 2.29 Å away) move about 0.05 Å outwards. At a charge of 0, with two unpaired electrons and 86% of the atoms' spin on two Co, its 2 nearest Co (at first 2.29 Å away) move about 0.1 Å outwards.", "No run was made at a negative charge, since the search stops where PBEsol shows no level of the defect's own for more electrons, so such a state isn't ruled out. That near the valence-band top, and at so high a charge, (+2/+1) may not lie in the gap at all, given the error of the correction for the cell's size.", "Each charge's spin was chosen at a k-point that splits degenerate levels, and in PBEsol unless another came close there, so a higher one may be the true one. The host's Co may turn high-spin beside a defect, which wasn't sought, so lower states may have been missed.", "In r²SCAN another spin lay about as low at a charge of +1. The hybrid wasn't run with that spin, so such a charge may be more stable than it seems here.", "In the study in r²SCAN, the last hole at a charge of +2 is bound hardly more deeply, if at all, than one that traps itself in the perfect crystal, which gains 0.32 eV with its self-interaction avoided. So it may belong or pass to the host, and that charge may not be stable. HSE06 may make the gap of a non-magnetic compound of Co far too wide, as it does pyrite's by over 1 eV, so levels may lie nearer one edge or both than is given."]}, "run_times": {"this_property": ["Our DFT code, HSE06 single point with band energies (28 atoms, 45 k-points, bands at 3 k-points): 6.4 min on 16 vCPUs (AMD EPYC).", "Our DFT code, r²SCAN single point with band energies (28 atoms, 54 k-points, bands at 4 k-points): 25 s on 4 vCPUs (AMD EPYC).", "Our DFT code, r²SCAN DFPT Γ-point phonons, permittivity and Born charges with their ground state (28 atoms, 96 k-points, further k-points of its own for the field's response): 2.5 min on 16 vCPUs (AMD EPYC).", "pydefect, finite-size charge corrections, 9 runs: 2 to 4 s each on 4 vCPUs, summing to 20 s.", "Our DFT code, HSE06 single point of the perfect supercell for the step to the valence-band top (84 atoms, 1 k-point): 26 s on 16 vCPUs (Intel Xeon).", "Our DFT code, HSE06 single point with band edges for the step to the valence-band top (28 atoms, 45 k-points): 31 s on 16 vCPUs (Intel Xeon).", "Its runs, timed or not, include those on the perfect crystal, and the semilocal search for the defect's structures."]}}